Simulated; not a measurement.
{"formula": "Sc3Pd2Al9", "space_group": "Immm", "property": "electric field gradients and quadrupole couplings", "method": {"name": "r²SCAN", "program": "our DFT code", "known_error": "In our tests on 74 crystals, 83 quadrupole couplings of various elements lay typically 10% from the measured ones, and within 25% four times in five, though small ones can be far off."}, "notes": ["The gradients are for atoms at rest. Vzz is the tensor's principal value of largest size. A coupling is the size of eQVzz/h, for the isotope's tabulated quadrupole moment Q (Stone, IAEA, INDC(NDS)-0833, 2021). A site's number counts its element's sites in the structure's order.", "The gradient at Pd is what is left of large parts that cancel. In our repeats of gradients over 0.3 × 10²¹ V/m² that passed our other checks, our DFT code's and VASP's sizes differed by over a quarter at 3 of 36 sites of Pd and 12 of 55 of Pt."], "caution": "Some of these results are doubtful; see the notes after them.", "values": {"sites": {"Sc1": {"Vzz_1e21_V_per_m2": -3.04, "asymmetry": 0.78, "isotope": "45Sc", "quadrupole_coupling_size_MHz": 16.2, "highest_NQR_line_MHz": 3.24}, "Sc2": {"Vzz_1e21_V_per_m2": -1.62, "asymmetry": 0.46, "isotope": "45Sc", "quadrupole_coupling_size_MHz": 8.6, "highest_NQR_line_MHz": 1.8}, "Pd": {"Vzz_1e21_V_per_m2": -5.0, "asymmetry": 0.78, "isotope": "105Pd", "quadrupole_coupling_size_MHz": 79.8, "highest_NQR_line_MHz": 21.9}, "Al1": {"Vzz_1e21_V_per_m2": 0.35, "asymmetry": 0.35, "Vzz_axis": "along c", "isotope": "27Al", "quadrupole_coupling_size_MHz": 1.23, "highest_NQR_line_MHz": 0.362}, "Al2": {"Vzz_1e21_V_per_m2": 1.22, "asymmetry": 0.0, "Vzz_axis": "at 82° to its shortest bond (to Al)", "isotope": "27Al", "quadrupole_coupling_size_MHz": 4.31, "highest_NQR_line_MHz": 1.29}, "Al3": {"Vzz_1e21_V_per_m2": 1.15, "asymmetry": 0.32, "Vzz_axis": "at 87° to its shortest bond (to Pd)", "isotope": "27Al", "quadrupole_coupling_size_MHz": 4.08, "highest_NQR_line_MHz": 1.2}}}, "structure": {"cell": {"a": 4.185, "b": 9.652, "c": 11.908}, "sites": [["Sc", "2a", 0, 0, 0], ["Sc", "4i", 0, 0, 0.2909], ["Pd", "4h", 0, 0.1772, 0.5], ["Al", "2d", 0.5, 0, 0.5], ["Al", "8l", 0, 0.2869, 0.1388], ["Al", "8l", 0, 0.3685, 0.3548]], "relaxed_in": "r²SCAN", "starting_structure": "a calculated one from the Alexandria database"}, "ground_state": {"method": "r²SCAN", "program": "our DFT code", "energy_above_hull_meV_per_atom": 58, "magnetic_order": "none"}, "notes_on_the_results": {"notes": ["By Löwdin's projections, Al1's p orbital along the axis of Vzz holds 0.80 electrons, and the two across it 0.82 each on average; Al2's p orbital along the axis of Vzz holds 0.72 electrons, and the two across it 0.82 each on average; Al3's p orbital along the axis of Vzz holds 0.77 electrons, and the two across it 0.84 each on average. These counts move charge from anions to cations, so they compare only between sites with like neighbours, and to about 0.03 electron. In our tests an imbalance of under 0.2 electron followed the gradient poorly.", "At Sc1, Sc2 and Pd, a coarser mesh of k-points may change the gradient by up to a quarter, or by 0.04 × 10²¹ V/m² where it is small."]}, "run_times": {"this_property": ["Our DFT code, r²SCAN single point with electric field gradients, 2 runs (14 atoms): 7 s (375 k-points) and 15 s (864 k-points) on 16 vCPUs (AMD EPYC).", "Our DFT code, r²SCAN single point (14 atoms, 375 k-points): 11 s on 16 vCPUs (AMD EPYC).", "Together these used 8.8 vCPU-minutes."]}}